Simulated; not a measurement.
{"formula": "C14H8ClCuN4", "space_group": "P2/c", "property": "Bader charges", "method": {"name": "r²SCAN+rVV10, with Bader's analysis of the density", "program": "our DFT code", "known_error": "In our tests on over 100 crystals, our DFT code's and VASP's mean charges of an element differed by 0.01 e in the median, and by about 0.3 e at most, in perchlorates, where our DFT code's match a calculation with all the electrons."}, "notes": ["Sites are numbered by element in the order of the structure's list, and are given only where an element's atoms differ by 0.05 e or more.", "A Bader charge is not an oxidation state: in a salt it's usually smaller, and in an alloy it also counts how the atoms share the space.", "Our own script averages the atoms' charges, and gives any maximum of the density on a bond between two like atoms of a non-metal or metalloid to those atoms.", "The remaining notes are on the crystal's structure and ground state.", "r²SCAN binds monovalent Cu in halides too weakly against divalent Cu and the metal, by 0.3 to 0.5 eV for each Cu atom in our tests against measurement. So it makes the real CuCl, CuBr and CuI unstable, and halides with less Cu too stable.", "r²SCAN+rVV10 puts Cu's and Ag's filled d levels too high, so such a compound's gap is typically 0.6 to 1.1 eV too narrow, and can close."], "structure": {"cell": {"a": 3.651, "b": 12.042, "c": 12.804, "beta": 93.16}, "sites": [["Cu", "2e", 0, 0.0066, 0.25], ["C", "4g", 0.0661, 0.2337, 0.198], ["C", "4g", 0.0776, 0.4379, 0.2006], ["C", "4g", 0.0795, 0.3737, 0.7015], ["C", "4g", 0.1484, 0.334, 0.1483], ["C", "4g", 0.2344, 0.131, 0.0571], ["C", "4g", 0.2889, 0.329, 0.0488], ["C", "4g", 0.3324, 0.2261, 0.0034], ["N", "4g", 0.1029, 0.1333, 0.1521], ["N", "4g", 0.1574, 0.4665, 0.6525], ["H", "4g", 0.1426, 0.2954, 0.6646], ["H", "4g", 0.2601, 0.0496, 0.022], ["H", "4g", 0.3571, 0.4049, 0.0088], ["H", "4g", 0.4339, 0.2167, 0.9259], ["Cl", "2f", 0.5, 0.8934, 0.25]], "relaxed_in": "r²SCAN+rVV10", "starting_structure": "a measured one from the Crystallography Open Database"}, "values": {"mean_charges_e": {"Cu": 0.73, "C": 0.31, "N": -1.28, "H": 0.09, "Cl": -0.68}, "charges_of_unlike_sites_e": {"C1": 0.51, "C2": 0.55, "C3": 0.59, "C4": -0.01, "C5": 0.55, "C6": -0.02, "C7": -0.02, "H1": 0.09, "H2": 0.07, "H3": 0.12, "H4": 0.1}, "mean_basin_volumes_Å3": {"Cu": 14.9, "C": 9.3, "N": 14.3, "H": 6.0, "Cl": 30.4}}, "ground_state": {"method": "r²SCAN+rVV10", "program": "our DFT code", "energy_above_hull_meV_per_atom": 221, "magnetic_order": "none"}, "notes_on_the_results": {"notes": ["The remaining notes are on the crystal's structure and ground state.", "Its volume ends 5% smaller than in the measured structure from which it began. The calculation leaves out thermal and zero-point expansion."]}, "run_times": {"this_property": ["Our DFT code, r²SCAN+rVV10 single point with Bader charges (56 atoms, 90 k-points): 59 s on 16 vCPUs (AMD EPYC)."]}}